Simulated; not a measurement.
{"formula": "LiMnSnS4", "space_group": "Imma", "property": "Bader charges", "method": {"name": "r²SCAN, with Bader's analysis of the density", "program": "our DFT code", "known_error": "In our tests on over 100 crystals, our DFT code's and VASP's mean charges of an element differed by 0.01 e in the median, and by about 0.3 e at most, in perchlorates, where our DFT code's match a calculation with all the electrons."}, "notes": ["A Bader charge is not an oxidation state: in a salt it's usually smaller, and in an alloy it also counts how the atoms share the space.", "Our own script averages the atoms' charges, and gives any maximum of the density on a bond between two like atoms of a non-metal or metalloid to those atoms.", "The values leave out spin–orbit coupling.", "The remaining notes are on the crystal's structure and ground state.", "r²SCAN can choose the wrong magnetic order, or give one to a crystal that really has none."], "caution": "The crystal's structure or ground state is in some doubt; see the notes after the results.", "structure": {"cell": {"a": 7.074, "b": 7.334, "c": 10.892}, "sites": [["Li", "4e", 0, 0.25, 0.6418], ["Mn", "4c", 0.25, 0.25, 0.25], ["Sn", "4a", 0, 0, 0], ["S", "8h", 0, 0.0303, 0.2391], ["S", "8i", 0.2529, 0.25, 0.4954]], "relaxed_in": "r²SCAN", "starting_structure": "a calculated one from the Alexandria database"}, "values": {"mean_charges_e": {"Li": 0.89, "Mn": 1.36, "Sn": 1.73, "S": -1.0}, "mean_basin_volumes_Å3": {"Li": 3.7, "Mn": 10.4, "Sn": 14.4, "S": 28.2}}, "ground_state": {"method": "r²SCAN", "program": "our DFT code", "energy_above_hull_meV_per_atom": 4, "magnetic_order": "antiferromagnetic"}, "notes_on_the_results": {"notes": ["The remaining notes are on the crystal's structure and ground state.", "Calculated moments can open a gap as narrow as this crystal's in one that is really a metal, as r²SCAN's do in TaSe₂, though a real gap may also be wider."]}, "run_times": {"this_property": ["Our DFT code, r²SCAN single point with Bader charges (14 atoms, 144 k-points, spin-polarised): 55 s on 16 vCPUs (Intel Xeon)."]}}